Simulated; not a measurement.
{"material": "amorphous SiO₂/largely crystalline HfO₂ with an oxide layer of B, at 3.6×10¹⁴ cations/cm²", "family": "thinner and thicker dipole layers between amorphous silica and largely crystalline hafnia", "design": {"dopant": "B", "codopant": null, "share": 50, "cations": 4}, "added_cations_1e14_per_cm2": {"B": 3.63}, "method": "Learned potentials made this structure. NEP89 quenched the two films, and PET-MAD relaxed them, and then, with every mass set to 25 u, melted the middle of the stack at 5000 K, held it at 3200 K for 4.5 ps, cooled it to 1400 K in 9 ps and then to 100 K, and relaxed it. r²SCAN at 500 eV (PAW, Γ point, dipole correction) then relaxed it for up to 12 steps, towards 0.12 eV/Å. Atoms tagged 0 stayed where the potentials put them, and those tagged 2 moved as one body. The undoped stacks' and crystalline oxides' values were calculated beforehand in the DFT code, with the same PAW files. A threshold shift is the vacuum step of a blank, which is the same stack with a layer of HfO₂, less this stack's. The blank's layer has as many cations as this one. What HSE06 adds to the blank is taken from a blank with eight. No cell was tested for whether bonds still join the silica to the hafnia.", "check_against_measurements": "At this dose the method failed its check. With La, Al and Y, mean shifts from the blank were 0.165 V off, where predicting no shift gives 0.166, though the three came out in the measured order. From the stack with no layer, which wasn't the check's zero, they were 0.05 V off. The measured values were interpolated or scaled from other doses, and the other elements and quantities are unchecked at this one. No measured shift was compared for B.", "limits": "There is no silicon channel, gate metal or fixed charge, and the layer was put at the interface by hand. The potentials have no explicit long-range electrostatics. PET-MAD's energies favour large dipoles more than r²SCAN's do, so it probably exaggerates differences between layers. The slab's free faces can set its gap. The melt's height is fixed by an assumed volume for each oxide, which the added thickness mostly repeats.", "note": "This is one small glass. Its step scatters from glass to glass by 0.6 to 1.2 V, depending on the layer, so only the mean of many is a prediction. A state's shares are as the DFT code divides it among the atoms, and another division would give other shares.", "zero_of_the_shifts": "The blank only adds HfO₂ to HfO₂, which should shift nothing, yet its vacuum step lies 0.21 ± 0.05 V from that of the stack with no layer, for an unknown cause. So the zero of these shifts is unsure by about that much, and those from the blank were mostly more negative than the measured ones. This layer's mean shift is negative from the blank and positive from the stack with no layer, so the calculation doesn't show which way it moves a threshold.", "threshold_shift_of_all_cells_V": {"mean": -0.098, "standard_error": 0.08, "cells": 127, "mean_from_the_stack_with_no_layer": 0.111}, "r2SCAN": {"vacuum_step_hafnia_less_silica_eV": -1.607, "slab_gap_eV": 3.543, "highest_filled_state_shares": {"Si": 0.0, "O": 0.96, "Hf": 0.04, "B": 0.0}, "lowest_empty_state_shares": {"Si": 0.0, "O": 0.53, "Hf": 0.47, "B": 0.0}, "threshold_shift_V": -0.562, "largest_force_left_eV_per_angstrom": 0.116, "dopants": {"B": {"effective_coordination_number": 2.97, "oxygen_bond_angstrom": 1.363, "share_of_its_oxygens_on_Si": 0.5, "share_of_its_oxygens_on_Hf": 0.58}}, "Si_O_Si_bridges": 43, "oxygens_on_one_Si": 10, "O_O_bonds": 0}, "structure_from_the_learned_potentials": {"cell_angstrom": [10.5, 10.5, 28.0], "elements": "Si Si O O Si O Si O Si Si O O O O O O Si O O Si O O Si O O O O O Si O O O O Si O O Si Si O O Si O Si Si O O Si Si O O O O O O Si O O O O O O O Si O O Si O Si Si O O Si O O O O O O Hf O Hf O O O Hf O O O O O O O Hf O O Hf O O O Hf O Hf Hf Hf Hf O Hf O Hf Hf O Hf O O O O O Hf O O Hf Hf O O Hf Hf O O O O O O O O O Hf Hf O O O Hf O Hf Hf O O O B B B O O B O", "tags": "0101000011100001110111100100111111100110000111000101011000111001111011102221111221112111112212221111212212212112212121122121211112111222112111121111111111", "positions_angstrom": [[4.026, 0.804, 6.28], [7.828, 3.5, 12.32], [7.85, 9.579, 5.434], [8.175, 6.567, 9.982], [6.425, 9.243, 6.192], [7.815, 1.216, 8.648], [9.622, 6.257, 6.11], [5.628, 2.714, 8.928], [4.972, 7.871, 10.859], [2.722, 2.76, 10.96], [1.333, 3.372, 11.47], [0.784, 2.546, 5.589], [5.471, 4.987, 5.641], [0.204, 5.222, 5.409], [9.85, 6.064, 7.728], [5.957, 7.554, 9.671], [6.688, 1.831, 9.776], [1.737, 9.952, 9.675], [6.724, 6.075, 7.702], [6.762, 6.247, 9.277], [10.163, 4.399, 9.727], [3.676, 3.928, 10.359], [0.066, 4.316, 11.302], [9.876, 7.841, 5.762], [8.093, 5.905, 5.6], [5.694, 8.956, 11.826], [2.8, 4.302, 5.529], [1.184, 4.244, 7.602], [8.76, 7.983, 10.563], [3.393, 2.147, 12.289], [1.518, 6.225, 9.439], [2.406, 1.848, 9.626], [7.629, 4.667, 16.583], [4.786, 4.054, 9.213], [5.921, 5.014, 9.852], [3.598, 0.368, 7.814], [8.024, 10.09, 8.558], [4.08, 6.158, 13.27], [8.734, 8.053, 12.159], [4.524, 2.376, 6.124], [1.084, 0.961, 5.893], [5.212, 10.276, 5.808], [9.383, 9.387, 6.004], [0.93, 7.004, 10.77], [0.394, 5.851, 11.778], [3.478, 10.216, 11.852], [1.238, 4.073, 5.99], [2.177, 0.593, 8.602], [4.113, 4.438, 7.781], [5.773, 0.693, 10.521], [6.049, 7.687, 5.793], [3.757, 7.391, 14.25], [2.629, 0.649, 5.412], [8.158, 9.375, 9.989], [8.029, 8.065, 13.595], [6.734, 9.429, 7.794], [9.28, 9.691, 7.609], [1.032, 0.646, 7.48], [9.427, 3.637, 12.188], [7.344, 2.696, 10.989], [4.403, 6.659, 11.764], [10.432, 10.447, 5.311], [4.257, 4.004, 6.224], [9.645, 9.49, 17.234], [7.322, 5.047, 12.424], [2.642, 9.261, 10.807], [3.79, 8.517, 9.98], [0.467, 5.274, 8.622], [5.163, 10.488, 11.848], [10.29, 7.932, 10.121], [1.848, 8.072, 11.582], [6.55, 6.152, 6.107], [5.43, 9.784, 21.877], [7.896, 8.365, 20.534], [2.88, 9.908, 21.99], [2.574, 2.872, 18.07], [5.49, 0.754, 13.233], [0.012, 1.13, 19.87], [3.618, 1.31, 14.12], [10.403, 9.936, 22.033], [9.732, 1.361, 21.68], [8.98, 2.911, 17.88], [0.183, 8.227, 20.042], [2.999, 8.552, 16.194], [9.499, 4.699, 21.547], [2.015, 0.685, 15.247], [0.55, 8.077, 15.513], [6.653, 8.718, 16.387], [2.318, 5.265, 15.546], [0.026, 4.856, 19.797], [2.992, 6.566, 21.918], [7.92, 4.513, 20.363], [6.281, 10.334, 15.234], [0.496, 3.024, 21.827], [8.365, 6.391, 22.008], [6.652, 9.97, 20.307], [0.35, 1.094, 17.083], [5.361, 5.07, 19.839], [9.523, 6.792, 16.909], [1.143, 2.654, 16.18], [5.46, 1.309, 20.071], [1.148, 9.718, 16.48], [4.135, 8.248, 21.428], [1.825, 3.02, 20.301], [8.108, 2.937, 15.611], [2.648, 8.275, 20.014], [1.536, 9.971, 20.384], [4.433, 6.497, 17.657], [4.187, 1.061, 21.681], [9.064, 0.899, 17.968], [1.878, 6.674, 18.324], [9.557, 8.04, 21.585], [0.305, 6.451, 21.889], [5.259, 8.373, 19.678], [2.725, 4.813, 20.074], [0.65, 4.37, 17.254], [5.713, 1.752, 22.689], [8.062, 8.276, 17.608], [6.159, 2.941, 18.264], [8.582, 2.971, 22.389], [6.861, 6.34, 20.491], [5.915, 4.896, 17.775], [7.971, 0.881, 20.959], [4.428, 4.027, 16.864], [4.254, 4.948, 21.582], [3.735, 8.513, 18.114], [9.992, 3.001, 15.192], [4.944, 1.569, 15.705], [2.901, 5.045, 13.279], [3.411, 3.025, 21.752], [1.926, 9.703, 18.3], [7.483, 6.47, 18.527], [6.749, 7.071, 13.542], [5.484, 6.777, 21.865], [2.665, 1.157, 20.16], [1.618, 6.475, 20.32], [2.762, 5.138, 17.455], [4.548, 10.358, 17.837], [5.943, 4.304, 22.369], [7.615, 10.072, 18.549], [4.569, 1.926, 17.721], [4.382, 9.645, 14.675], [9.392, 4.897, 17.936], [6.772, 2.818, 21.449], [7.467, 2.84, 13.754], [7.761, 1.059, 16.257], [2.592, 3.105, 14.703], [2.618, 4.488, 14.489], [6.529, 5.763, 13.256], [9.924, 7.385, 15.675], [8.95, 7.352, 14.721], [5.357, 5.256, 13.756], [3.72, 8.503, 15.017], [7.595, 9.559, 13.993]]}, "structure_after_r2SCAN": {"cell_angstrom": [10.5, 10.5, 28.0], "elements": "Si Si O O Si O Si O Si Si O O O O O O Si O O Si O O Si O O O O O Si O O O O Si O O Si Si O O Si O Si Si O O Si Si O O O O O O Si O O O O O O O Si O O Si O Si Si O O Si O O O O O O Hf O Hf O O O Hf O O O O O O O Hf O O Hf O O O Hf O Hf Hf Hf Hf O Hf O Hf Hf O Hf O O O O O Hf O O Hf Hf O O Hf Hf O O O O O O O O O Hf Hf O O O Hf O Hf Hf O O O B B B O O B O", "tags": "0101000011100001110111100100111111100110000111000101011000111001111011102221111221112111112212221111212212212112212121122121211112111222112111121111111111", "positions_angstrom": [[4.026, 0.804, 6.28], [7.816, 3.445, 12.246], [7.85, 9.579, 5.434], [8.052, 6.648, 10.058], [6.425, 9.243, 6.192], [7.815, 1.216, 8.648], [9.622, 6.257, 6.11], [5.628, 2.714, 8.928], [4.832, 7.828, 10.746], [2.711, 2.795, 10.867], [1.315, 3.354, 11.412], [0.784, 2.546, 5.589], [5.471, 4.987, 5.641], [0.204, 5.222, 5.409], [9.85, 6.064, 7.728], [5.774, 7.52, 9.526], [6.676, 1.806, 9.735], [1.642, 10.003, 9.687], [6.724, 6.075, 7.702], [6.707, 6.268, 9.267], [10.124, 4.41, 9.712], [3.649, 3.987, 10.312], [0.03, 4.277, 11.28], [9.876, 7.841, 5.762], [8.093, 5.905, 5.6], [5.578, 8.912, 11.693], [2.8, 4.302, 5.529], [1.184, 4.244, 7.602], [8.736, 8.014, 10.613], [3.425, 2.121, 12.123], [1.504, 6.209, 9.472], [2.408, 1.89, 9.544], [7.407, 4.585, 16.358], [4.795, 4.058, 9.201], [5.936, 5.0, 9.858], [3.598, 0.368, 7.814], [8.024, 10.09, 8.558], [4.026, 6.028, 13.133], [8.797, 8.06, 12.228], [4.524, 2.376, 6.124], [1.084, 0.961, 5.893], [5.212, 10.276, 5.808], [9.383, 9.387, 6.004], [0.876, 6.968, 10.794], [0.344, 5.808, 11.794], [3.39, 10.21, 11.795], [1.238, 4.073, 5.99], [2.177, 0.593, 8.602], [4.113, 4.438, 7.781], [5.744, 0.66, 10.442], [6.049, 7.687, 5.793], [3.682, 7.195, 14.176], [2.629, 0.649, 5.412], [8.152, 9.401, 10.013], [7.858, 8.094, 13.532], [6.734, 9.429, 7.794], [9.28, 9.691, 7.609], [1.032, 0.646, 7.48], [9.422, 3.54, 12.159], [7.354, 2.664, 10.915], [4.28, 6.608, 11.645], [10.432, 10.447, 5.311], [4.257, 4.004, 6.224], [9.378, 9.33, 16.903], [7.394, 5.016, 12.354], [2.522, 9.248, 10.787], [3.628, 8.496, 9.919], [0.467, 5.274, 8.622], [5.089, 10.452, 11.734], [10.245, 7.888, 10.119], [1.755, 8.075, 11.605], [6.55, 6.152, 6.107], [5.145, 9.676, 21.579], [7.611, 8.257, 20.236], [2.595, 9.8, 21.692], [2.369, 2.713, 17.809], [5.378, 0.689, 13.132], [-0.276, 1.011, 19.575], [3.39, 1.15, 13.883], [10.118, 9.827, 21.735], [9.447, 1.253, 21.382], [8.71, 2.728, 17.624], [-0.095, 8.108, 19.752], [2.747, 8.465, 15.932], [9.214, 4.59, 21.249], [1.739, 0.538, 14.957], [0.336, 7.871, 15.235], [6.195, 8.593, 16.094], [1.929, 5.002, 15.304], [-0.236, 4.749, 19.543], [2.706, 6.457, 21.62], [7.635, 4.405, 20.065], [5.994, 10.274, 15.035], [0.21, 2.916, 21.529], [8.079, 6.282, 21.71], [6.366, 9.861, 20.009], [0.065, 0.956, 16.774], [5.075, 4.932, 19.549], [9.431, 6.563, 16.787], [0.902, 2.524, 15.912], [5.174, 1.201, 19.773], [0.886, 9.588, 16.183], [3.85, 8.139, 21.13], [1.54, 2.912, 20.003], [7.864, 2.82, 15.477], [2.362, 8.166, 19.716], [1.251, 9.863, 20.086], [4.162, 6.384, 17.381], [3.902, 0.953, 21.383], [8.803, 0.689, 17.703], [1.647, 6.582, 18.028], [9.272, 7.932, 21.287], [0.02, 6.342, 21.591], [4.964, 8.242, 19.409], [2.44, 4.704, 19.776], [0.44, 4.147, 17.151], [5.427, 1.643, 22.391], [7.747, 8.092, 17.118], [5.912, 2.841, 17.964], [8.297, 2.862, 22.091], [6.576, 6.231, 20.193], [5.651, 4.797, 17.483], [7.685, 0.772, 20.661], [4.166, 3.94, 16.561], [3.969, 4.84, 21.284], [3.457, 8.356, 17.847], [9.736, 2.974, 15.024], [4.653, 1.441, 15.503], [2.87, 4.903, 13.131], [3.126, 2.917, 21.454], [1.627, 9.594, 18.008], [7.125, 6.428, 18.216], [6.652, 7.049, 13.303], [5.198, 6.669, 21.567], [2.38, 1.048, 19.862], [1.333, 6.367, 20.022], [2.497, 5.0, 17.197], [4.278, 10.236, 17.621], [5.658, 4.196, 22.071], [7.34, 9.833, 18.228], [4.302, 1.785, 17.511], [4.112, 9.532, 14.379], [9.169, 4.706, 17.721], [6.487, 2.71, 21.151], [7.312, 2.75, 13.604], [7.484, 0.923, 16.051], [2.346, 2.922, 14.412], [2.413, 4.302, 14.256], [6.506, 5.716, 13.085], [9.731, 7.25, 15.602], [8.507, 7.48, 14.935], [5.344, 5.168, 13.561], [3.522, 8.382, 14.798], [7.407, 9.586, 13.835]]}, "run_times": ["melt and quench of 2 cells with the learned potential PET-MAD, 64 runs (154 atoms): 2,157 to 5,452 s each on 4 vCPUs (AMD EPYC, Intel Xeon).", "r²SCAN relaxation, 128 runs (154 atoms): 102 to 802 s each on 16 vCPUs (AMD EPYC, Intel Xeon).", "HSE06 single point, 4 runs (154 atoms): 323 to 417 s each on 16 vCPUs (AMD EPYC)."]}